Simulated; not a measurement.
{"fragment": "SiH2OH", "formula": "SiH3O", "face": "W(110)", "about": "Part of a network of reactions for the thermal atomic layer deposition of W on itself. The slab was cut from the crystal at rev-vdW-DF2's lattice (a = 3.172 Å), and is 6.7 Å thick, with its lowest 50% of atoms held. In rev-vdW-DF2's tests of this slab with Cl, CO and an adatom, a finer k-mesh than the energies' moved an energy of adsorption by up to 0.04 eV (2.1%), a wider cell (where the site was the same) by 0.010 eV (0.5%), and more held layers by 0.02 eV (0.8%), where the percentages are of those energies' mean size.", "method": "Plane-wave PAW DFT. rev-vdW-DF2 made the structures and vibrations, from starts that learned potentials proposed, and r²SCAN+rVV10, optB88-vdW and RPBE are single points on those structures. optB88-vdW is close kin to rev-vdW-DF2, so their agreement shows little, and RPBE has no dispersion, so it binds large fragments too weakly. A star marks what is adsorbed. Each fragment is alone in its cell on a clean face, where a film that grows is crowded and rough. Energies are electronic, with no zero-point energy unless they say so. The slab is W64, with its lowest 32 atoms held, in a cell of 1.14 nm² by 25 Å, with a dipole correction. Its k-mesh is 3×3 for structures and 3×3 for energies, which are extrapolated from a Gaussian smearing of 0.2 eV. Each energy had a search for lower electronic states. rev-vdW-DF2's also tested for a magnet, and the other methods have spin only where it found one. Free molecules and solids were relaxed in rev-vdW-DF2 too, in cells and meshes of their own, and each method has one cutoff for them and the slab. Atoms count as bonded within 1.22 times the sum of their covalent radii plus 0.1 Å, and hollows of different stacking aren't told apart. Wavenumbers are with the slab held still, so by the reduced mass the stretch of a bond to one of its atoms is too low, by up to about half where that atom is much the lighter.", "search": "The learned potential PET-MAD relaxed 40 starts, which were made by docking it at random sites. It then tried 16 changes to the lowest. Another learned potential relaxed 96 more starts. DFT relaxed 2 of the proposed structures.", "known_errors": ["Against 9 binding energies of H, O and small molecules on Ru, Rh and Ir, derived from measurements, the mean absolute error was 0.33 eV (29% of the mean size) in rev-vdW-DF2, 0.49 (43%) in r²SCAN+rVV10, 0.33 (29%) in optB88-vdW and 0.29 (25%) in RPBE. In rev-vdW-DF2, all of them were too strong. RPBE's error is mostly that of NH₃ and two alkanes, which it binds too weakly or not at all. In rev-vdW-DF2, 7 differences between them of over 0.2 eV (0.61 on average) were 25% off, and 100% had the right sign. So rev-vdW-DF2 missed our pass mark (0.2 eV and 25%, with differences under 50% off and 85% right in sign). Trends between faces are barely tested. No measured case had a halogen, a precursor or a large ligand, or was on Mo or a compound.", "A random 75 early fragments were searched again, about three times as hard and from another seed. In rev-vdW-DF2 that found a state over 0.1 eV lower (3% of a mean formation energy) in 6 of them, by at most 0.8 eV. The larger ones among them had had about 50 to 65 starts on PET-MAD, where later ones have 112."], "first_starts_that_became_something_else_on_PET-MAD": {"SiHOH* + H*": 8, "SiOH* + 2 H*": 3}, "formation_energy_eV": {"reaction": "H2O(g) + SiH4(g) → SiH2OH* + 1.5 H2(g)", "rev-vdW-DF2": -3.09, "r²SCAN+rVV10": -3.52, "optB88-vdW": -2.94, "RPBE": -2.43, "range": "1.09 eV, 36% of their mean size (0.58 eV without RPBE)", "signs": "agree"}, "in_rev-vdW-DF2": {"bonded": "Si to 3 W; H to 1 W (×2)", "bonds_to_the_slab_Å": {"Si3–W(s)": [2.5, 2.53, 2.58], "H4–W(s)": [1.82], "H5–W(s)": [1.84]}, "own_bonds_Å": {"O1–H2": 0.97, "O1–Si3": 1.65, "Si3–H4": 1.81, "Si3–H5": 1.71}, "bader_charge_e": -0.49, "bader_charges_e": {"O1": -1.38, "H2": 0.58, "Si3": 1.31, "H4": -0.47, "H5": -0.54}, "work_function_eV": {"clean": 5.02, "with_it": 4.87}, "d_band_centre_of_the_bonded_atoms_when_clean_eV": 0.0, "largest_move_of_a_slab_atom_Å": 0.11, "wavenumbers_cm-1": "107 117 190 216 245 293 439 544 767 796 886 1119 1566 1606 3718", "poses_and_their_eV_above_it_on_the_structures_mesh": [["Si to 3 W; H to 1 W (×2)", 0.0], ["Si to 3 W; H to 1 W (×2)", 0.04]], "structure_Å": "O1 0.00 0.00 3.51; H2 0.56 0.70 3.88; Si3 -0.22 0.05 1.88; H4 -1.80 0.93 1.91; H5 -0.90 -1.52 1.87; W(s) -1.77 1.09 0.10; W(s) -0.82 -1.58 0.04; W(s) 1.06 1.09 0.00"}, "run_times": ["a search for a fragment's poses with the learned potential PET-MAD (69 atoms): 250 s on 16 vCPUs (Intel Xeon).", "relaxations with a learned potential, and not DFT (69 atoms): 13 s on one shared H100.", "rev-vdW-DF2 relaxation of a slab, 3 runs (64 to 69 atoms): 78 to 230 s each on 16 vCPUs (AMD EPYC, Intel Xeon).", "rev-vdW-DF2 single point on a slab, with a search for lower electronic states, 3 runs (64 to 69 atoms): 122 to 654 s each on 16 vCPUs (AMD EPYC, Intel Xeon).", "r²SCAN+rVV10 single point on a slab, with a search for lower electronic states, 2 runs (64 to 69 atoms): 151 to 159 s each on 16 vCPUs (AMD EPYC).", "optB88-vdW single point on a slab, with a search for lower electronic states, 2 runs (64 to 69 atoms): 45 to 122 s each on 16 vCPUs (AMD EPYC, Intel Xeon).", "RPBE single point on a slab, with a search for lower electronic states, 2 runs (64 to 69 atoms): 29 to 164 s each on 16 vCPUs (AMD EPYC, Intel Xeon).", "rev-vdW-DF2 force constants of an adsorbate by finite differences in the DFT code (69 atoms): 1,338 s on 16 vCPUs (AMD EPYC)."]}